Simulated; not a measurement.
{"formula": "Ba2InTaO6", "space_group": "Fm-3m", "property": "point defect", "of": {"defect": "Ta on In's site"}, "method": {"name": "DD-RSH-CAM supercell at one k-point, with the atoms held where r²SCAN left them after a search in PBEsol, and corrected for its size", "program": "VASP 6.6.1, with our DFT code for the band gap and the permittivities, and pydefect 0.10.1 for the correction"}, "notes": ["Where Ta has a partly filled d or f shell, its levels are less sure, since its structures and spins come from semilocal functionals, and a hybrid too can misplace such a shell.", "Each charge's spin was chosen at a k-point that splits degenerate levels, and in PBEsol unless another came close there, so a higher one may be the true one. Only the nearest neighbours are listed, so longer bonds may be left out.", "The remaining notes are on the crystal's structure and ground state.", "In a wide-gap oxide of Ti, V, Nb, Ta, Mo or W, the gap in r²SCAN is typically 0 to 15% below the measured edge of absorption, by our tests."], "caution": "Some of these results are doubtful; see the notes after them.", "structure": {"cell": {"a": 8.305}, "sites": [["Ba", "8c", 0.25, 0.25, 0.25], ["In", "4a", 0, 0, 0], ["Ta", "4b", 0.5, 0.5, 0.5], ["O", "24e", 0.2604, 0, 0]], "relaxed_in": "r²SCAN", "starting_structure": "a calculated one from the Materials Project"}, "values": {"host_band_gap_eV": 7.15, "stable_charges": [2, 1, 0, -1, -3, -4], "further_charges_may_be_stable": true, "transition_levels": [{"charges": "+2/+1", "above_valence_band_eV": 5.36, "below_conduction_band_eV": 1.79}, {"charges": "+1/0", "above_valence_band_eV": 5.63, "below_conduction_band_eV": 1.53}, {"charges": "0/-1", "above_valence_band_eV": 5.75, "below_conduction_band_eV": 1.41}, {"charges": "-1/-3", "above_valence_band_eV": 6.37, "below_conduction_band_eV": 0.78}, {"charges": "-3/-4", "above_valence_band_eV": 6.75, "below_conduction_band_eV": 0.4}]}, "ground_state": {"method": "r²SCAN", "program": "our DFT code", "energy_above_hull_meV_per_atom": 0, "magnetic_order": "none"}, "notes_on_the_results": {"notes": ["Charges from +2 to −4 were calculated, in a supercell of 60 atoms whose images lie 10.2 Å apart. There, at one mean-value k-point, away from Γ, VASP relaxed 24 defect structures with PBEsol, and then, with r²SCAN, the best at each charge that the defect held. A relaxation stops, often at its first step in the second functional, once it is predicted to gain under 4 meV more in the first or 8 meV in the second, and that gain is counted. One that runs out of steps may have up to 50 meV left. The size correction (after Kumagai and Oba) uses a static permittivity of 26.", "VASP then ran DD-RSH-CAM on seven of the defect's structures and on the perfect cell, with the atoms held. Those are the states that were stable in r²SCAN or might become so, with any other spin that lay lowest in PBEsol but that neither of the two could hold, and the hybrid hasn't tested any other charge. The valence-band top is the perfect cell's highest level, moved by r²SCAN's step from its k-point to the true top, and the gap of 7.2 eV is DD-RSH-CAM's by our DFT code. These values leave out spin–orbit coupling, which narrows the ground state's gap by 0.05 eV. DD-RSH-CAM's share of exact exchange falls from 100% at short range to 23% at long range, which is the inverse of the crystal's electronic permittivity, and is half way between at 0.3 Å. Where a band edge is made of d levels whose shell isn't full, DD-RSH-CAM's gap can be far too wide: by 1 to 3 eV in the monoxides from MnO to NiO (Liu et al., 2020, J. Phys.: Condens. Matter 32, 015502). In our tests it is 0.7 eV too wide in TiO₂, whose shell is empty, and in LiCoO₂, whose cobalt has no moment, it is 6.5 eV where HSE06 gives 4.2.", "As the Fermi level rises through the gap, the defect's charge goes from +2 to +1, then 0, then −1, then −3, then −4. (+2/+1) lies 5.36 eV above the valence-band top and 1.79 eV below the conduction-band bottom. (+1/0) lies 5.63 eV above the valence-band top and 1.53 eV below the conduction-band bottom. (0/−1) lies 5.75 eV above the valence-band top and 1.41 eV below the conduction-band bottom. (−1/−3) lies 6.37 eV above the valence-band top and 0.78 eV below the conduction-band bottom. It takes more than one electron at once, but there the charge −2 lies 0.08 eV higher, so near that a negative U isn't shown. (−3/−4) lies 6.75 eV above the valence-band top and 0.40 eV below the conduction-band bottom.", "Counting from the valence-band top, the study from r²SCAN's energies, in HSE06's gap of 5.9 eV, has (+2/+1) at 4.69 eV; (+1/0) at 4.73 eV; (0/−1) at 4.78 eV; (−1/−2) at 5.36 eV; (−2/−3) at 5.41 eV; (−3/−4) at 5.49 eV. That puts (+2/+1) 1.19 eV, (+1/0) 1.15 eV, (0/−1) 1.10 eV, (−1/−2) 0.52 eV, (−2/−3) 0.47 eV and (−3/−4) 0.39 eV below HSE06's conduction-band bottom. Not all of that study's levels are settled.", "At a charge of +2, it has 6 O at 2.02 Å, where In had 6 O at 2.16 Å. At a charge of +1, with one unpaired electron and 74% of the atoms' spin on one Ta, it has 6 O at 2.02 to 2.08 Å, where In had 6 O at 2.16 Å. At a charge of 0, with two unpaired electrons and 61% of the atoms' spin on one Ta, it has 6 O at 2.07 to 2.11 Å, where In had 6 O at 2.16 Å. At a charge of −1, with three unpaired electrons and 51% of the atoms' spin on one Ta, it has 6 O at 2.11 Å, where In had 6 O at 2.16 Å. At a charge of −3, with one unpaired electron and 49% of the atoms' spin on two Ta, it has 6 O at 2.10 Å, where In had 6 O at 2.16 Å.", "At a charge of −3, DD-RSH-CAM leaves a force of 1.0 eV/Å, net of any in the perfect cell, on an atom, so that state might gain up to some tenths of an eV by relaxing.", "The charge 0 is stable by only 0.06 eV, which is within this method's error, so it may not be stable at all. In the study in r²SCAN, the last electron at a charge of −3 and −4 is bound hardly more deeply, if at all, than one that traps itself in the perfect crystal, which gains 0.62 eV with its self-interaction avoided. So it may belong or pass to the host, and those charges may not be stable."], "on_the_method": {"known_error": "This sort of defect wasn't checked systematically, but donors' levels deeper than 0.1 eV were 0.4 eV from measured ones on average, and anion vacancies' 0.2 eV."}}, "run_times": {"this_property": ["Our DFT code, r²SCAN DFPT permittivity and Born charges with their ground state (10 atoms, 4×4×4 k-mesh, further k-points of its own for the field's response): 34 s on 4 vCPUs (AMD EPYC).", "Our DFT code, RPA@r²SCAN dielectric matrix at one q-point with its ground state (10 atoms, 4 k-points, 1,285 empty bands, 150 eV screening cutoff): 20 s on 16 vCPUs (Intel Xeon).", "Our DFT code, DD-RSH-CAM single point (10 atoms, 4×4×4 k-mesh): 20 s on 16 vCPUs (Intel Xeon).", "Our DFT code, DD-RSH-CAM's screened stand-in single point with band energies (10 atoms, 4×4×4 k-mesh, bands at 1 k-point): 26 s on 16 vCPUs (Intel Xeon).", "Our DFT code, HSE06 single point with band energies (10 atoms, 4×4×4 k-mesh, bands at 1 k-point): 33 s on 16 vCPUs (Intel Xeon).", "Our DFT code, r²SCAN single point with band energies (10 atoms, 5×5×5 k-mesh, bands at 4 k-points): 6 s on 4 vCPUs (Intel Xeon).", "Our DFT code, r²SCAN DFPT Γ-point phonons, permittivity and Born charges with their ground state (10 atoms, 4×4×4 k-mesh, further k-points of its own for the field's response): 30 s on 4 vCPUs (AMD EPYC).", "pydefect, finite-size charge corrections, 31 runs: 2 to 4 s each on 4 vCPUs, summing to 70 s.", "Its runs, timed or not, include those on the perfect crystal, and the semilocal search for the defect's structures."]}}